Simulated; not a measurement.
{"formula": "YCuTeS", "space_group": "P2_1/c", "property": "point defect", "of": {"defect": "Fe on Cu's site"}, "method": {"name": "DD-RSH-CAM supercell at one k-point, with the atoms held where r²SCAN left them after a search in PBEsol, and corrected for its size", "program": "VASP 6.6.1, with our DFT code for the band gap and the permittivities, and pydefect 0.10.1 for the correction", "known_error": "Only four levels of V to Ni in semiconductors were checked, which were 0.5 eV from measured ones on average and up to 1.2."}, "notes": ["Charges from +3 to −3 were calculated, in a supercell of 48 atoms whose images lie 9.7 Å apart. There, at one mean-value k-point, away from Γ, VASP relaxed 42 defect structures with PBEsol, and then, with r²SCAN, the best at each charge that the defect held. A relaxation stops, often at its first step in the second functional, once it is predicted to gain under 4 meV more in the first or 8 meV in the second, and that gain is counted. One that runs out of steps may have up to 50 meV left. The size correction (after Kumagai and Oba) uses a static permittivity of 20 to 37 by axis.", "Where Fe has a partly filled d or f shell, its levels are less sure, since its structures and spins come from semilocal functionals, and a hybrid too can misplace such a shell.", "Only the nearest neighbours are listed, so longer bonds may be left out.", "The remaining notes are on the crystal's structure and ground state.", "r²SCAN puts Cu's and Ag's filled d levels too high, so such a compound's gap is typically 0.6 to 1.1 eV too narrow, and can close.", "With spin–orbit coupling a gap in r²SCAN is usually too narrow, so it needn't be nearer the real one than the gap without."], "caution": "Some of these results are doubtful; see the notes after them.", "values": {"host_band_gap_eV": 1.17, "stable_charges": [1, 0], "further_charges_may_be_stable": true, "transition_levels": [{"charges": "+1/0", "above_valence_band_eV": null, "below_conduction_band_eV": null}]}, "structure": {"cell": {"a": 6.309, "b": 7.42, "c": 7.441, "beta": 92.73}, "sites": [["Y", "4e", 0.1377, 0.0227, 0.2699], ["Cu", "4e", 0.4229, 0.6543, 0.4637], ["Te", "4e", 0.3791, 0.1115, 0.7242], ["S", "4e", 0.0774, 0.7322, 0.4993]], "relaxed_in": "r²SCAN", "starting_structure": "a guess, made by putting other elements into another crystal's structure, and relaxing or resizing it with learned potentials"}, "ground_state": {"method": "r²SCAN", "program": "our DFT code", "energy_above_hull_meV_per_atom": 35, "magnetic_order": "none"}, "notes_on_the_results": {"notes": ["VASP then ran DD-RSH-CAM on six of the defect's structures and on the perfect cell, with the atoms held. Those are the states that were stable in r²SCAN or might become so, with any other spin that lay lowest in PBEsol but that neither of the two could hold, and the hybrid hasn't tested any other charge. The valence-band top is the perfect cell's highest level, moved by r²SCAN's step from its k-point to the true top, and the gap of 1.2 eV is DD-RSH-CAM's by our DFT code. These values leave out spin–orbit coupling, which narrows the ground state's gap by 0.10 eV. DD-RSH-CAM's share of exact exchange falls from 100% at short range to 9% at long range, which is the inverse of the crystal's electronic permittivity, and is half way between at 0.4 Å. In our tests DD-RSH-CAM gives Cu₂O its measured gap, but makes those of CuCl, CuBr and CuI 0.5 to 0.8 eV too wide.", "As the Fermi level rises through the gap, the defect's charge goes from +1 to 0. (+1/0) isn't settled: at a charge of 0, a further electron may well be held like the one before it, but this method can't show by how much. It isn't known whether the defect can turn negative.", "Counting from the valence-band top, the study from r²SCAN's energies, in HSE06's gap of 1.1 eV, has (+2/+1) at 0.20 eV; (+1/0) at 0.71 eV. That puts (+2/+1) 0.93 eV and (+1/0) 0.43 eV below HSE06's conduction-band bottom.", "At a charge of +1, with four unpaired electrons and 96% of the atoms' spin on one Fe, it has 1 S at 2.31 Å, 3 Te at 2.55 to 2.69 Å and 1 Cu at 2.64 Å, where Cu had 1 S at 2.28 Å, 1 Cu at 2.54 Å and 3 Te at 2.59 to 2.66 Å.", "In DD-RSH-CAM some of the charge is in a band at a charge of +3 and −3, so those are left out.", "These further numbers aren't settled. By DD-RSH-CAM's own states, at +3, +2, +1, 0, −1 and −3, (+1/0) lies 0.13 eV inside the conduction band. The energy of so spread an electron depends on the cell. At its one k-point, the perfect crystal's lowest empty level lies 0.43 eV above the conduction-band bottom, and the electron gains up to 0.16 eV by exchange with itself."]}, "run_times": {"this_property": ["Our DFT code, r²SCAN DFPT permittivity and Born charges with their ground state (16 atoms, 108 k-points, 441-point k-mesh for the density and further k-points of its own for the field's response): 9.6 min on 16 vCPUs (Intel Xeon).", "Our DFT code, RPA@r²SCAN dielectric matrix at one q-point with its ground state (16 atoms, 2 k-points, 1,452 empty bands, 150 eV screening cutoff): 50 s on 16 vCPUs (Intel Xeon).", "Our DFT code, DD-RSH-CAM single point, 2 runs (16 atoms, 54 k-points): 4.2 to 5.3 min each on 16 vCPUs (Intel Xeon).", "Our DFT code, DD-RSH-CAM's screened stand-in single point with band energies (16 atoms, 54 k-points, bands at 1 k-point): 3.5 min on 16 vCPUs (AMD EPYC).", "Our DFT code, r²SCAN single point (16 atoms, 36 k-points): 15 s on 4 vCPUs (Intel Xeon).", "Our DFT code, HSE06 single point with band energies (16 atoms, 54 k-points, bands at 1 k-point): 4.4 min on 16 vCPUs (AMD EPYC).", "Our DFT code, HSE06 single point (16 atoms, 54 k-points): 3.6 min on 16 vCPUs (AMD EPYC).", "Our DFT code, r²SCAN single point with band energies (16 atoms, 54 k-points, bands at 4 k-points): 19 s on 4 vCPUs (Intel Xeon).", "Our DFT code, r²SCAN DFPT Γ-point phonons, permittivity and Born charges with their ground state (16 atoms, 108 k-points, 441-point k-mesh for the density and further k-points of its own for the field's response): 6.4 min on 16 vCPUs (AMD EPYC).", "pydefect, finite-size charge corrections, 50 runs: 2 to 4 s each on 4 vCPUs, summing to 2.1 min.", "Its runs, timed or not, include those on the perfect crystal, and the semilocal search for the defect's structures."]}}